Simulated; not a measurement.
{"formula": "Zr5Al3C", "space_group": "P6_3/mcm", "property": "surface energy and work function", "of": {"face": "(1 0 -1 1)", "terminations": ["half a plane of ZrAl, with ZrAl at 0.40 Å and ZrAl at 0.81 Å beneath it as cut", "half a plane of ZrAl, with Zr at 0.59 Å beneath it as cut"]}, "method": {"name": "r²SCAN on a slab", "program": "dft", "known_error": "In our r²SCAN tests, work functions were 0.2 eV too low on average and up to 0.7 (37 faces of 16 crystals), and five elements' mean surface energies within 21% of measurement; compounds' are untested."}, "notes": ["The surface stress is rough: in our test on one face of a metal, it went from 0.8 to 1.9 N/m with the mesh and the thickness.", "The cut leaves half of one plane on each side, and a face that ends in a whole plane can have very different values.", "The cut breaks 23.7 Zr–Zr (2.82 to 3.61 Å), 23.0 Zr–Al (2.89 to 3.19 Å), 3.9 Al–Al (3.27 Å) and 3.9 Zr–C (2.33 Å) bonds per nm², for the two new faces together.", "The slab's two sides differ, so its energy and stress are their means, and any pair of numbers is in the order of the terminations.", "The slab is bare and stoichiometric. A learned potential (PET-OMat) chose its cut and starting positions, from which r²SCAN relaxed it, with its middle held. A reconstruction may have been missed, and no other thickness was tried."], "values": {"mean_surface_energy_J_per_m2": 1.98, "work_function_eV": [3.65, 3.44], "mean_tensile_surface_stress_averaged_over_directions_N_per_m": 1.0, "outer_atoms_move_out_from_slab_middle_A": [{"Al": -0.31, "Zr": -0.04}, {"Al": -0.14, "Zr": -0.09}]}, "structure": {"cell": {"a": 8.306, "c": 5.646}, "sites": [["Zr", "4d", "1/3", "2/3", 0], ["Zr", "6g", 0.2232, 0, 0.25], ["Al", "6g", 0.5989, 0, 0.25], ["C", "2b", 0, 0, 0]], "relaxed_in": "r²SCAN", "starting_structure": "a calculated one from the Materials Project", "slab": {"atoms": 108, "thickness_A": 13.3, "surface_cell": {"a": 10.04, "b": 15.45, "gamma": 78.2}}}, "ground_state": {"method": "r²SCAN", "program": "dft", "energy_above_hull_meV_per_atom": 61, "magnetic_order": "none"}, "notes_on_the_results": {"notes": ["Another cut of this face gives 1.96 J/m², as the mean of its two sides.", "Another cut of this face gives 2.0 J/m²."]}, "run_times": {"this_property": ["The learned potential PET-OMat, first guess at the structure, which DFT may not use (18 atoms): 10 s on 4 vCPUs (AMD EPYC).", "The learned potential PET-OMat, screening and relaxations of candidate slabs, 3 runs (at most 112 atoms): from 82 s (1 face) to 4.0 min (12 faces) on 16 vCPUs (AMD EPYC), summing to 8.4 min.", "r²SCAN relaxation in a fixed cell, 7 runs (cell with vacuum): from 62 s (36 atoms, 35 k-points, 3 steps) to 2.3 h (108 atoms, 12 k-points, 9 steps) on 16 vCPUs, summing to 4.2 h.", "r²SCAN single point, 12 runs: from 8 s (18 atoms, 588 k-points) to 22 min (108 atoms, 21 k-points, cell with vacuum) on 16 vCPUs, summing to 40 min.", "r²SCAN single point (108 atoms, 24 k-points, cell with vacuum): 7.8 min on 32 vCPUs (AMD EPYC).", "Together these used 84 vCPU-hours.", "These runs were for 7 cuts of its faces together."]}}